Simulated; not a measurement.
{"formula": "Y4OsBr4", "space_group": "C2/c", "property": "relaxed structure and formation energy", "method": {"name": "r²SCAN+rVV10", "program": "dft", "known_error": "On compounds with a large volume per atom in our tests, it missed measured formation enthalpies by 0.06 eV per atom and volumes by 1.7% on average. Its competing phases and elements may have used any of our builds. Put on one zero, their energies agreed within 0.13 meV per atom in nine of ten, but about one magnetic run in fifty ended in another state."}, "notes": ["A learned potential took the relaxation's first steps, and DFT finished it. No distortion of lower symmetry was looked for, except any that an order of spins or orbitals brings, so the crystal may be unstable against one.", "The values with spin–orbit coupling rest on a further run, with no atom moved. All the others leave it out.", "The hull is built from a list of measured and predicted phases of these elements, in the same method. Most of those were relaxed by a learned potential and then loosely by DFT, which in a few left the potential's cell as it was.", "In our tests the cohesive energies of 22 transition metals missed by 0.4 eV per atom on average, and a compound carries its elements' errors in proportion.", "A label such as Y1 counts that element's sites, in the structure's order.", "Our list of phases has no other structure of this formula, so none was compared.", "With spin–orbit coupling a gap in r²SCAN+rVV10 is usually too narrow, so it needn't be nearer the real one than the gap without."], "caution": "Some of these results are doubtful; see the notes after them.", "structure": {"cell": {"a": 12.519, "b": 12.398, "c": 6.568, "beta": 90.88}, "sites": [["Y", "8f", 0.0764, 0.1763, 0.4899], ["Y", "8f", 0.1751, 0.0763, 0.0101], ["Os", "4e", 0, 0.9945, 0.25], ["Br", "8f", 0.1184, 0.3045, 0.0947], ["Br", "8f", 0.1933, 0.388, 0.5964]], "relaxed_in": "r²SCAN+rVV10", "before_relaxation": {"source": "a calculated one from the Materials Project", "space_group": "C2/c", "cell": {"a": 12.626, "b": 12.477, "c": 6.6, "beta": 90.88}, "sites": [["Y", "8f", 0.0755, 0.1756, 0.4897], ["Y", "8f", 0.174, 0.0758, 0.0107], ["Os", "4e", 0, 0.9944, 0.25], ["Br", "8f", 0.119, 0.3034, 0.0948], ["Br", "8f", 0.1952, 0.3878, 0.5961]]}}, "values": {"formation_energy_eV_per_atom": -1.464, "energy_above_hull_meV_per_atom": 0, "cohesive_energy_eV_per_atom": 5.01, "band_gap_eV": 0.9, "gap_is_direct": false, "least_direct_gap_eV": 0.93, "density_g_per_cm3": 5.64, "volume_Å3_per_atom": 28.31, "magnetic_order": "none", "formation_energy_with_spin_orbit_eV_per_atom": -1.459, "band_gap_with_spin_orbit_eV": 0.78, "least_direct_gap_with_spin_orbit_eV": 0.81, "dimensions_of_bonding": 3, "is_polar": false, "nearest_neighbours_Å": {"Y–Os": 2.89, "Y–Br": 2.95}, "neighbours": {"Y1": "2 Os at 2.89 and 2.90 Å, 4 Br at 2.96 to 3.10 Å and 4 Y at 3.37 to 3.66 Å", "Y2": "2 Os at 2.89 and 2.90 Å, 4 Br at 2.95 to 3.08 Å and 3 Y (1 at 3.37, 1 at 3.38 and 1 at 3.62 Å)", "Os": "8 Y (4 at 2.89 and 4 at 2.90 Å) and 2 Os at 3.29 Å", "Br1": "4 Y at 2.96 to 3.10 Å", "Br2": "4 Y (1 at 2.95, 1 at 3.05 and 2 at 3.08 Å)"}, "lowest_mixture_of_other_formulas": [{"formula": "Y10Os2Br15", "space_group": "P-1", "share_of_atoms": 0.8, "formation_energy_eV_per_atom": -1.697, "structure_is_by_analogy": true}, {"formula": "Y3Os", "space_group": "Pnma", "share_of_atoms": 0.196, "formation_energy_eV_per_atom": -0.212, "structure_is_from": "the Materials Project"}, {"formula": "YOs2", "space_group": "P6_3/mmc", "share_of_atoms": 0.004, "formation_energy_eV_per_atom": -0.308, "structure_is_from": "the Materials Project"}], "energy_above_that_mixture_meV_per_atom": -64}, "notes_on_the_results": {"notes": ["Through its 4 Br, Y1 shares edges with 3 Y, and corners with 6 Y (Y–Br–Y 68 to 156°). Through its 4 Br, Y2 shares edges with 2 Y, and corners with 8 Y (Y–Br–Y 68 to 156°). That count leaves out Os.", "The formation energy is relative to hcp Y (ferromagnetic in r²SCAN+rVV10, unlike the real metal; the moments lower that metal by about 40 meV per Y atom), hcp Os and solid Br₂.", "The relaxed crystal is itself among the listed phases, one from the Materials Project, and the Materials Project or the COD lists a sample in its space group.", "No lower state came from starting with parallel or opposed spins.", "The band gap is indirect, from the zone-boundary point k = (1, 0, 0) to a point near k = (0.45, 0, 0). At their nearest, the two edges' k-points lie 0.28 Å⁻¹ apart. The least direct gap lies at a point near k = (0.47, 0, 0). Here k is in the reciprocal axes of the conventional cell.", "At its size, the gap in r²SCAN+rVV10 is typically 20 to 40% too narrow, by our tests, and can be under half the real one."]}, "run_times": {"relaxation_and_ground_state": ["r²SCAN+rVV10 single point, 3 runs (18 atoms): from 17 s (24 k-points, light settings) to 32 s (16 k-points, spin-polarised) on 4 vCPUs (AMD EPYC), summing to 67 s.", "r²SCAN+rVV10 single point, 3 runs (18 atoms): from 10 s (72 k-points) to 14 s (24 k-points, spin-polarised, light settings) on 16 vCPUs (AMD EPYC), summing to 35 s.", "r²SCAN+rVV10 relaxation (18 atoms, 40 k-points, 6 steps): 11 s on 16 vCPUs (AMD EPYC).", "r²SCAN+rVV10 single point with band energies, 3 runs (18 atoms, 48 k-points): from 11 s (bands at 30 k-points) to 19 s (bands at 84 k-points) on 16 vCPUs (AMD EPYC), summing to 42 s.", "r²SCAN+rVV10+SOC single point with band energies, 2 runs (18 atoms, 24 k-points): 20 s (bands at 11 k-points) and 20 s (with a search for the band edges over many further k-points) on 16 vCPUs (AMD EPYC).", "Together these used 39 vCPU-minutes."]}}